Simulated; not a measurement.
{"formula": "AgTiO3", "space_group": "P-1", "property": "effective masses", "method": {"name": "r²SCAN without spin–orbit coupling or phonons, as the bare bands' conductivity masses, averaged over each edge's carriers at 300 K", "program": "The DFT code and BoltzTraP2 26.3.1", "known_error": "We have no test on magnets or on bands as narrow as its holes', whose masses depend strongly on the functional, and whose real carriers often hop as small polarons."}, "notes": ["A carrier's mass is the harmonic mean over directions.", "The distance to the next band is the least at one k-point, among the states within 0.1 eV of the edge.", "The moments are held in their order, which a real crystal may have lost at 300 K. Another order, even of nearly the same energy, can halve or double a heavy mass.", "Values are capped at 50 mₑ. A heavier mass is only rough, and the interpolation's noise can make it far too light.", "The remaining notes are on the crystal's structure and ground state.", "r²SCAN can choose the wrong magnetic order, or give one to a crystal that really has none."], "caution": "Some of these results are doubtful; see the notes after them.", "values": {"electron_mass_mₑ": 2.5, "electron_masses_by_direction_mₑ": {"at 3° from a": 0.94, "at 8° from [011]": 8.4, "at 10° from [01−1]": "over 50"}, "electron_density_of_states_mass_mₑ": 7.1, "effective_density_of_conduction_states_at_300_K_per_cm3": 4.7e+20, "distance_to_the_next_conduction_band_of_its_spin_eV": 0.0, "hole_mass_mₑ": 6.7, "hole_masses_by_direction_mₑ": {"at 7° from [1−10]": 3.1, "at 31° from the normal to the bc plane": 12, "at 9° from c": 23}, "hole_density_of_states_mass_mₑ": 8.5, "effective_density_of_valence_states_at_300_K_per_cm3": 6.2e+20, "distance_to_the_next_valence_band_of_its_spin_eV": 0.07}, "structure": {"cell": {"a": 3.615, "b": 8.145, "c": 8.809, "alpha": 104.51, "beta": 97.93, "gamma": 93.44}, "sites": [["Ag", "1a", 0, 0, 0], ["Ag", "1h", 0.5, 0.5, 0.5], ["Ag", "2i", 0.0296, 0.8595, 0.5793], ["Ti", "2i", 0.2184, 0.5605, 0.8648], ["Ti", "2i", 0.37, 0.7762, 0.2237], ["O", "2i", 0.1379, 0.2895, 0.7763], ["O", "2i", 0.1912, 0.595, 0.6709], ["O", "2i", 0.2956, 0.7803, 0.0025], ["O", "2i", 0.2846, 0.499, 0.1071], ["O", "2i", 0.4169, 0.0048, 0.3077], ["O", "2i", 0.4721, 0.7293, 0.4544]], "relaxed_in": "r²SCAN", "starting_structure": "a calculated one from the Alexandria database"}, "ground_state": {"method": "r²SCAN", "program": "dft", "energy_above_hull_meV_per_atom": 61, "magnetic_order": "antiferromagnetic"}, "notes_on_the_results": {"notes": ["Electrons: 0.94 mₑ at 3° from a, 8.43 at 8° from [011] and 61 at 10° from [01−1], with a harmonic mean of 2.50. Their density-of-states mass, with all bands and valleys, is 7.09 mₑ. At the edge's own wavevector, the next band of its spin lies 0.08 eV higher. Among the states within 0.1 eV of the edge, that vertical distance falls to zero.", "The gap of these bands, 0.27 eV, is well under HSE06's, 1.24, so their edges may be other states than the real ones, or have other shapes.", "The magnetic cell is twice as large as the crystal's primitive cell. That folds the bands, so the next band can be the same one, brought from another wavevector.", "The remaining notes are on the crystal's structure and ground state.", "In r²SCAN, a gap as narrow as this crystal's is often half the real one, or less."]}, "run_times": {"this_property": ["r²SCAN single point with band energies, 10 runs (40 atoms, 210 k-points, spin-polarised): from 2.1 min (bands at 2 k-points) to 4.3 min (bands at 160 k-points) on 16 vCPUs (AMD EPYC), summing to 35 min.", "BoltzTraP2, band interpolation and Boltzmann transport (40 atoms, 12 bands, 590 irreducible k-points): 8 s on 4 vCPUs (AMD EPYC).", "Together these used 9.4 vCPU-hours."]}}